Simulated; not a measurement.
{"formula": "YZnAsS", "space_group": "R-3m", "property": "electric field gradients and quadrupole couplings", "method": {"name": "r²SCAN", "program": "dft", "known_error": "In our tests on 74 crystals, 83 quadrupole couplings of various elements lay typically 10% from the measured ones, and within 25% four times in five, though small ones can be far off."}, "notes": ["The gradients are for atoms at rest. Vzz is the tensor's principal value of largest size. A coupling is the size of eQVzz/h, for the isotope's tabulated quadrupole moment Q (Stone, IAEA, INDC(NDS)-0833, 2021)."], "structure": {"cell": {"a": 4.253, "c": 33.678}, "sites": [["Y", "6c", 0, 0, 0.1078], ["Zn", "6c", 0, 0, 0.3061], ["As", "6c", 0, 0, 0.3825], ["S", "6c", 0, 0, 0.1978]], "relaxed_in": "r²SCAN", "starting_structure": "a calculated one from the Alexandria database"}, "values": {"sites": {"Y": {"Vzz_1e21_V_per_m2": 5.99, "asymmetry": 0.0}, "Zn": {"Vzz_1e21_V_per_m2": -0.53, "asymmetry": 0.0, "isotope": "67Zn", "quadrupole_coupling_size_MHz": 1.57, "highest_NQR_line_MHz": 0.471}, "As": {"Vzz_1e21_V_per_m2": -5.02, "asymmetry": 0.0, "Vzz_axis": "along c (towards a neighbouring Zn)", "isotope": "75As", "quadrupole_coupling_size_MHz": 37.8, "highest_NQR_line_MHz": 18.9}, "S": {"Vzz_1e21_V_per_m2": -0.127, "asymmetry": 0.0, "isotope": "33S", "quadrupole_coupling_size_MHz": 0.214, "highest_NQR_line_MHz": 0.107}}}, "ground_state": {"method": "r²SCAN", "program": "dft", "energy_above_hull_meV_per_atom": 72, "magnetic_order": "none"}, "notes_on_the_results": {"notes": ["By Löwdin's projections, As's p orbital along the axis of Vzz holds 1.54 electrons, and the two across it 1.50 each on average. These counts move charge from anions to cations, so they compare only between sites with like neighbours, and to about 0.03 electron. In our tests an imbalance of under 0.2 electron followed the gradient poorly.", "The remaining notes are on the crystal's structure and ground state.", "At its size, the gap in r²SCAN is typically 20 to 40% too narrow, by our tests, and can be under half the real one."]}, "run_times": {"this_property": ["r²SCAN single point with electric field gradients (8 atoms, 338 k-points): 11 s on 4 vCPUs (AMD EPYC).", "r²SCAN single point (8 atoms, 338 k-points): 14 s on 4 vCPUs (AMD EPYC).", "Together these used 1.7 vCPU-minutes."]}}